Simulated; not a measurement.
{"formula": "Cd3ZnTe4", "space_group": "I-42m", "property": "large polarons", "method": {"name": "r²SCAN+rVV10, by Fröhlich's model and Feynman's solution of it, from the band masses, the Born charges and the vibrations at Γ, with the response to a field in r²SCAN", "program": "dft", "known_error": "In our tests on six simple semiconductors and halides, the electrons' coupling lay within 20% of the value that follows from measurements in five (listed by Devreese, arXiv:cond-mat/0004497) and was half of it in CuCl (whose measured phonon we took from memory), and holes, edges of d or f bands and compounds of Pb, Bi or Po weren't tested."}, "notes": ["Spin–orbit coupling is left out. Where an edge is made of the levels of Te, other than s levels, it can change that carrier's mass severalfold, and the other values change with the mass.", "Masses are in electron masses, at the polar phonons' energy from each band edge, and α is the Fröhlich coupling. The model leaves out short-range forces, which can trap a carrier whatever its α.", "The remaining notes are on the crystal's structure and ground state.", "The gap in r²SCAN+rVV10 is typically 20 to 30% too narrow, by our tests.", "With spin–orbit coupling a gap in r²SCAN+rVV10 is usually too narrow, so it needn't be nearer the real one than the gap without."], "caution": "Some of these results are doubtful; see the notes after them.", "values": {"electron_frohlich_coupling": 0.284, "electron_polaron_binding_meV": 6.1, "electron_polaron_mass_m_e": 0.1, "hole_frohlich_coupling": 0.644, "hole_polaron_binding_meV": 14, "hole_polaron_mass_m_e": 0.63, "mean_longitudinal_polar_phonon_meV": 21}, "structure": {"cell": {"a": 6.41, "c": 12.792}, "sites": [["Cd", "2a", 0, 0, 0], ["Cd", "4d", 0, 0.5, 0.25], ["Zn", "2b", 0, 0, 0.5], ["Te", "8i", 0.2377, 0.2377, 0.3802]], "relaxed_in": "r²SCAN+rVV10", "starting_structure": "a calculated one from the Alexandria database"}, "ground_state": {"method": "r²SCAN+rVV10", "program": "dft", "energy_above_hull_meV_per_atom": 4, "magnetic_order": "none"}, "notes_on_the_results": {"notes": ["ε∞ is 7.61 and ε₀ is 10.5, and 1/ε∞ − 1/ε₀, as a mean over directions, is 0.0364. The longitudinal polar modes that screen most lie between 19 and 23 meV.", "Electrons, at Γ: the conductivity mass is 0.097, and α uses ⟨√m⟩² = 0.095. Summed over the polar modes, α is 0.28, and with a mean phonon of 21 meV the length √(ħ/2mω) is 43.3 Å. The polaron is bound by 6.1 meV, and its mass is 0.10.", "Holes, at Γ: the conductivity mass is 0.56, and α uses ⟨√m⟩² = 0.49, over 3 bands. Summed over the polar modes, α is 0.64, and with a mean phonon of 21 meV the length √(ħ/2mω) is 19.1 Å. The polaron is bound by 13.9 meV, and its mass is 0.63. By direction and band, the masses run from about 0.098 to 2.7 or more, so one mass stands for them only roughly.", "Each band within 0.12 eV of an edge is calculated out to 0.4 Å⁻¹ from it, and interpolated smoothly between the calculated directions. The conductivity mass is from the carriers' mean squared speed in those bands, by Boltzmann's weights. Their kT is set to two fifths of the phonons' energy, so that a parabolic band's current would be carried at that energy.", "For the coupling and the range of masses, a band is taken as a parabola in each direction, which understates α and the polaron's mass where it flattens further out. Where it doesn't reach the phonons' energy, the parabola is fitted where it comes nearest to that, and is rough. In the coupling, a split-off band counts by its Boltzmann factor at 300 K, or is left out if it's over 0.04 eV away and flat in some direction. A polaron's mass is the conductivity mass times the factor that Feynman's whole solution gives for the ellipsoid that best fits its band.", "With so narrow a calculated gap, ε∞ and a light band's mass can be far off, and the polarons' values with them."]}, "run_times": {"this_property": ["r²SCAN+rVV10 finite-difference Γ-point phonons with their ground state (8 atoms, 5×5×5 k-mesh): 2.2 min on 16 vCPUs (AMD EPYC).", "r²SCAN DFPT permittivity and Born charges with their ground state (8 atoms, 5×5×5 k-mesh, 10×10×10 k-mesh for the field's response in a reduced basis): 7.6 min on 16 vCPUs (Intel Xeon).", "r²SCAN+rVV10 single point with band energies (8 atoms, 32 k-points, bands at 49 k-points): 26 s on 4 vCPUs (AMD EPYC).", "Together these used 2.7 vCPU-hours."]}}